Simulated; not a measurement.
{"formula": "YAuSnSe3", "space_group": "Pnma", "property": "effective masses", "method": {"name": "r²SCAN+rVV10 without spin–orbit coupling or phonons, as the bare bands' conductivity masses, averaged over each edge's carriers at 300 K", "program": "The DFT code and BoltzTraP2 26.3.1", "known_error": "In our tests against HSE06 with spin–orbit coupling, r²SCAN's mean masses were 8% off for the electrons of 12 semiconductors and 13% off for the holes of nine, which were mostly too light."}, "notes": ["A carrier's mass is the harmonic mean over directions.", "The distance to the next band is the least at one k-point, among the states within 0.1 eV of the edge.", "Spin–orbit coupling on its heavy atoms can change the masses markedly.", "Coordinates of k are in the reciprocal axes of the conventional cell."], "caution": "The crystal's structure or ground state is in some doubt; see the notes after the results.", "structure": {"cell": {"a": 10.211, "b": 4.11, "c": 15.021}, "sites": [["Y", "4c", 0.1735, 0.25, 0.0326], ["Au", "4c", 0.1961, 0.25, 0.3473], ["Sn", "4c", 0.502, 0.25, 0.7951], ["Se", "4c", 0.144, 0.25, 0.5049], ["Se", "4c", 0.3099, 0.25, 0.2049], ["Se", "4c", 0.4915, 0.25, 0.6107]], "relaxed_in": "r²SCAN+rVV10", "starting_structure": "a calculated one from the Open Quantum Materials Database"}, "values": {"electron_mass_mₑ": 0.44, "electron_masses_by_direction_mₑ": {"along a": 0.27, "along b": 0.4, "along c": 1.7}, "electron_density_of_states_mass_mₑ": 0.87, "effective_density_of_conduction_states_at_300_K_per_cm3": 2e+19, "conduction_bottom_at": "near k = (0, 0.46, 0)", "distance_to_the_next_conduction_band_eV": 0.0, "hole_mass_mₑ": 0.45, "hole_masses_by_direction_mₑ": {"along a": 0.27, "along b": 0.69, "along c": 0.7}, "hole_density_of_states_mass_mₑ": 0.48, "effective_density_of_valence_states_at_300_K_per_cm3": 8.4e+18, "valence_top_at": "Γ", "distance_to_the_next_valence_band_eV": 0.14}, "ground_state": {"method": "r²SCAN+rVV10", "program": "dft", "energy_above_hull_meV_per_atom": 43, "magnetic_order": "none"}, "notes_on_the_results": {"notes": ["The remaining notes are on the crystal's structure and ground state.", "The crystal's relaxation moved far from the starting structure.", "In r²SCAN+rVV10, a gap as narrow as this crystal's is often half the real one, or less."]}, "run_times": {"this_property": ["r²SCAN+rVV10 single point with band energies, 6 runs (24 atoms, 32 k-points): from 19 s (bands at 24 k-points) to 79 s (bands at 320 k-points) on 16 vCPUs (AMD EPYC), summing to 6.0 min.", "r²SCAN+rVV10 single point with band energies (24 atoms, 32 k-points, bands at 1 k-point): 38 s on 4 vCPUs (Intel Xeon).", "BoltzTraP2, band interpolation and Boltzmann transport (24 atoms, 4 bands, 627 irreducible k-points): 8 s on 4 vCPUs (AMD EPYC).", "Together these used 99 vCPU-minutes."]}}